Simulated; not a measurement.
{"formula": "PtSeS", "space_group": "R-3m", "property": "spin–orbit splittings at the band edges", "method": {"name": "r²SCAN with spin–orbit coupling", "program": "dft", "known_error": "In our tests on 11 semiconductors with no atom heavier than tellurium, r²SCAN's split-off energies were typically 5% under the measured ones (in Carrier and Wei, arXiv:cond-mat/0403409), while its gaps are usually too narrow, and its spin splittings have had only one test against measurement (Sakano et al., arXiv:1205.3005)."}, "notes": ["The bands, and so the gap, were made self-consistent with spin–orbit coupling, with no atom moved.", "The crystal has an inversion, which with time reversal keeps every level twofold, so no band's spins are split.", "Coordinates of k are in the reciprocal axes of the conventional cell."], "caution": "The crystal's structure or ground state is in some doubt; see the notes after the results.", "structure": {"cell": {"a": 3.624, "c": 32.234}, "sites": [["Pt", "6c", 0, 0, 0.0759], ["Se", "6c", 0, 0, 0.2156], ["S", "6c", 0, 0, 0.372]], "relaxed_in": "r²SCAN+rVV10", "starting_structure": "a calculated one from the Open Quantum Materials Database"}, "values": {"r²SCAN_gap_without_the_coupling_eV": 0.34, "r²SCAN_gap_with_the_coupling_eV": 0.37, "valence_top_at": "near k = (0.06, 0.04, 0.01)", "conduction_bottom_at": "near k = (0.28, 0.28, 0.02)", "valence_spin_splitting_meV": 0, "valence_spin_splitting_coefficient_α_eV_Å": 0, "conduction_spin_splitting_meV": 0, "conduction_spin_splitting_coefficient_α_eV_Å": 0}, "ground_state": {"method": "r²SCAN+rVV10", "program": "dft", "energy_above_hull_meV_per_atom": 18, "magnetic_order": "none"}, "notes_on_the_results": {"notes": ["Without the coupling, neither edge is a threefold level that lies clear of the other bands, so no split-off energy is given.", "The remaining notes are on the crystal's structure and ground state.", "Another structure of this formula, one from the Materials Project in space group P3m1, lies 7 meV per atom below the crystal.", "In r²SCAN+rVV10, a gap as narrow as this crystal's is often half the real one, or less."]}, "run_times": {"this_property": ["r²SCAN single point, 2 runs (6 atoms): 4 s (100 k-points) and 14 s (432 k-points) on 4 vCPUs (Intel Xeon).", "r²SCAN single point with band energies, 3 runs (6 atoms, 196 k-points): from 4 s (bands at 27 k-points) to 13 s (bands at 112 k-points) on 4 vCPUs (Intel Xeon), summing to 22 s.", "r²SCAN+SOC single point with band energies (6 atoms, 128 k-points, with a search for the band edges over many further k-points): 7 s on 16 vCPUs (Intel Xeon).", "Together these used 4.5 vCPU-minutes."]}}